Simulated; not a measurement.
{"formula": "Ba3Fe2TiO9", "space_group": "P6_3mc", "property": "relaxed structure and formation energy", "method": {"name": "r²SCAN+U (U = 2.5 eV on Fe and 1.4 eV on Ti)", "program": "dft", "known_error": "On oxides and halides with a U in our tests, it missed measured formation enthalpies by 0.03 eV per atom and volumes by 1% on average. Its competing phases and elements may have used any of our builds. Put on one zero, their energies agreed within 0.13 meV per atom in nine of ten, but about one magnetic run in fifty ended in another state."}, "notes": ["A learned potential took the relaxation's first steps, and DFT finished it. No distortion of lower symmetry was looked for, except any that an order of spins or orbitals brings, so the crystal may be unstable against one.", "The hull is built from a list of measured and predicted phases of these elements, in the same method. Most of those were relaxed by a learned potential and then loosely by DFT, which in a few left the potential's cell as it was.", "The energies of the metals with a U, and of O₂, F₂ and Cl₂, each have a shift that is fitted to measured formation enthalpies.", "A label such as Ba1 counts that element's sites, in the structure's order.", "The formation energy is relative to bcc Ba, Fe's fitted energy, Ti's fitted energy and O₂'s fitted energy.", "The relaxed crystal is itself among the listed phases, one from the Materials Project.", "In our tests on oxides, the gap in r²SCAN with a U missed measured ones by 0.5 eV on average, and was about as often too wide as too narrow.", "r²SCAN+U can choose the wrong magnetic order, or give one to a crystal that really has none."], "caution": "Some of these results are doubtful; see the notes after them.", "structure": {"cell": {"a": 5.699, "c": 13.914}, "sites": [["Ba", "2a", 0, 0, 0], ["Ba", "2b", "1/3", "2/3", 0.1519], ["Ba", "2b", "1/3", "2/3", 0.8338], ["Fe", "2a", 0, 0, 0.247], ["Fe", "2b", "1/3", "2/3", 0.5906], ["Ti", "2b", "1/3", "2/3", 0.3972], ["O", "6c", 0.1672, 0.8328, 0.3314], ["O", "6c", 0.1723, 0.8277, 0.6662], ["O", "6c", 0.48, 0.52, 0.5038]], "relaxed_in": "r²SCAN+U (U = 2.5 eV on Fe and 1.4 eV on Ti)", "before_relaxation": {"source": "a calculated one from the Materials Project", "space_group": "P6_3mc", "cell": {"a": 5.775, "c": 14.119}, "sites": [["Ba", "2a", 0, 0, 0], ["Ba", "2b", "1/3", "2/3", 0.1507], ["Ba", "2b", "1/3", "2/3", 0.8306], ["Fe", "2a", 0, 0, 0.2457], ["Fe", "2b", "1/3", "2/3", 0.5895], ["Ti", "2b", "1/3", "2/3", 0.3957], ["O", "6c", 0.1676, 0.8324, 0.3312], ["O", "6c", 0.1711, 0.8289, 0.6661], ["O", "6c", 0.4801, 0.5199, 0.5028]]}}, "values": {"formation_energy_eV_per_atom": -2.604, "energy_above_hull_meV_per_atom": 10, "band_gap_eV": 0.96, "gap_is_direct": false, "least_direct_gap_eV": 1.06, "density_g_per_cm3": 6.07, "volume_Å3_per_atom": 13.05, "magnetic_order": "antiferromagnetic", "kind_of_order_is_decided_in_this_method": true, "net_moment_μB_per_formula_unit": 0.0, "dimensions_of_bonding": 3, "is_polar": true, "nearest_neighbours_Å": {"Ti–O": 1.88, "Fe–O": 1.89, "Ba–O": 2.76}, "neighbours": {"Ba1, Ba2 and Ba3": "12 O at 2.76 to 3.00 Å", "Fe1": "6 O (3 at 2.03 and 3 at 2.04 Å) [FeO₆ octahedron]", "Fe2": "6 O (3 at 1.89 and 3 at 1.91 Å) [FeO₆ octahedron, angles 83 to 92°]", "Ti": "6 O (3 at 1.88 and 3 at 2.07 Å) [TiO₆ octahedron, uneven bonds, angles 74 to 98°]", "O1 and O3": "1 Ti at 1.88 to 2.07 Å, 1 Fe at 1.89 to 2.03 Å (Ti–O–Fe 86 to 174°) and 4 Ba at 2.76 to 3.00 Å", "O2": "2 Fe at 1.91 and 2.04 Å (180° apart) and 4 Ba (1 at 2.82, 2 at 2.86 and 1 at 2.87 Å)"}, "shortest_distances_of_other_pairs_Å": {"Fe–Ti": 2.69, "Ba–Fe": 3.38, "Ba–Ti": 3.41, "Ba–Ba": 3.91, "Fe–Fe": 3.94}, "lowest_mixture_of_other_formulas": [{"formula": "Ba2FeTiO6", "space_group": "R3m", "share_of_atoms": 0.667, "formation_energy_eV_per_atom": -2.817, "structure_is_from": "our own calculations"}, {"formula": "BaFeO3", "space_group": "R3m", "share_of_atoms": 0.333, "formation_energy_eV_per_atom": -2.208}], "energy_above_that_mixture_meV_per_atom": 10}, "notes_on_the_results": {"notes": ["Through its 12 O, Ba1 shares faces with 6 Ba, 5 Fe and 3 Ti, and corners with 12 Ba. Through its 12 O, Ba2 shares faces with 7 Ba, 6 Fe and 1 Ti, and corners with 9 Ba and 3 Ti. Through its 12 O, Ba3 shares faces with 7 Ba, 4 Fe and 3 Ti, and corners with 9 Ba and 3 Fe. Through its 6 O, Fe1 shares faces with 8 Ba, and corners with 3 Fe (Fe–O–Fe 180°) and 3 Ti. Through its 6 O, Fe2 shares faces with 7 Ba and 1 Ti, and corners with 3 Ba and 3 Fe (Fe–O–Fe 180°). Through its 6 O, Ti shares faces with 7 Ba and 1 Fe, and corners with 3 Ba and 3 Fe.", "Another structure of this formula, one from the Materials Project in space group P-3m1, lies 5 meV per atom above the crystal, which counts as a tie, and has nearly the same volume.", "Occupations of the d shells' natural orbitals, out of 1 for each spin, with U = 2.5 eV on Fe and 1.4 eV on Ti: Fe1, majority 1.00 × 3, 0.97 × 2 and minority 0.24 × 2, 0.12 × 3; Fe2, majority 1.00 × 3, 0.74 × 2 and minority 0.40 × 2, 0.21, 0.20 × 2; Ti, majority 0.29 × 2, 0.20, 0.19 × 2 and minority 0.28 × 2, 0.19 × 3.", "The band gap is indirect, from Γ to L. The least direct gap lies at M."]}, "run_times": {"relaxation_and_ground_state": ["The learned potential PET-OMat, first guess at the structure, which DFT may not use (30 atoms): 12 s on 4 vCPUs (AMD EPYC).", "r²SCAN+U single point, 2 runs (30 atoms, 32 k-points, spin-polarised): 40 to 45 s each on 4 vCPUs (AMD EPYC).", "r²SCAN+U single point, 22 runs (spin-polarised): from 17 s (30 atoms, 75 k-points, light settings) to 5.3 min (120 atoms, 36 k-points, light settings) on 16 vCPUs (AMD EPYC), summing to 20 min.", "r²SCAN+U relaxation, 6 runs (spin-polarised): from 30 s (30 atoms, 75 k-points, 2 steps) to 79 s (60 atoms, 12 k-points, 7 steps) on 16 vCPUs (AMD EPYC), summing to 4.9 min.", "r²SCAN+U single point (30 atoms, 75 k-points, light settings): 43 s on 4 vCPUs (AMD EPYC).", "r²SCAN+U single point with band energies, 2 runs (30 atoms, 147 k-points, spin-polarised): 80 s (bands at 18 k-points) and 85 s (bands at 59 k-points) on 16 vCPUs (AMD EPYC).", "Together these used 7.4 vCPU-hours."]}}